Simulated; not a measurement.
{"formula": "MgHf3Zr2N6", "space_group": "C2/m", "property": "relaxed structure and formation energy", "method": {"name": "r²SCAN", "program": "dft", "known_error": "On compounds other than oxides and halides in our tests, it missed measured formation enthalpies by 0.06 eV per atom and volumes by 1.6% on average. Its competing phases and elements may have used any of our builds. Put on one zero, their energies agreed within 0.13 meV per atom in nine of ten, but about one magnetic run in fifty ended in another state."}, "notes": ["A learned potential took the relaxation's first steps, and DFT finished it. No distortion of lower symmetry was looked for, except any that an order of spins or orbitals brings, so the crystal may be unstable against one.", "The values with spin–orbit coupling rest on a further run, with no atom moved. All the others leave it out.", "The hull is built from a list of measured and predicted phases of these elements, in the same method. Most of those were relaxed by a learned potential and then loosely by DFT, which in a few left the potential's cell as it was.", "In our tests the cohesive energies of 22 transition metals missed by 0.4 eV per atom on average, and a compound carries its elements' errors in proportion.", "The states at the Fermi level are averaged over about 0.1 eV.", "A label such as Hf1 counts that element's sites, in the structure's order.", "The formation energy is relative to hcp Mg, hcp Hf, ω-Zr (lower in r²SCAN than its usual form) and N₂ molecules.", "Our list of phases has no other structure of this formula, so none was compared."], "values": {"formation_energy_eV_per_atom": -1.845, "energy_above_hull_meV_per_atom": 28, "cohesive_energy_eV_per_atom": 6.92, "band_gap_eV": 0.0, "states_at_fermi_level_per_eV_per_atom": 0.18, "unenhanced_sommerfeld_coefficient_mJ_per_K2_per_mol_of_atoms": 0.43, "density_g_per_cm3": 9.85, "volume_Å3_per_atom": 11.61, "magnetic_order": "none", "formation_energy_with_spin_orbit_eV_per_atom": -1.843, "band_gap_with_spin_orbit_eV": 0.0, "states_at_fermi_level_with_spin_orbit_per_eV_per_atom": 0.18, "dimensions_of_bonding": 3, "is_polar": false, "nearest_neighbours_Å": {"Hf–N": 2.2, "Mg–N": 2.26, "Zr–N": 2.3}, "neighbours": {"Mg": "6 N (2 at 2.26 and 4 at 2.27 Å) [MgN₆ octahedron]", "Hf1 and Hf2": "6 N at 2.20 to 2.31 Å, 6 Hf at 3.18 to 3.25 Å, 2 Mg at 3.17 to 3.20 Å and 4 Zr at 3.19 to 3.23 Å [HfN₆ octahedron]", "Zr": "6 N (3 at 2.30, 2 at 2.31 and 1 at 2.32 Å), 4 Zr (2 at 3.15 and 2 at 3.20 Å), 6 Hf at 3.19 to 3.23 Å and 2 Mg at 3.23 Å [ZrN₆ octahedron, angles 88 to 94°]", "N1": "3 Hf (1 at 2.20 and 2 at 2.22 Å) and 3 Zr (2 at 2.30 and 1 at 2.32 Å)", "N2": "3 Hf (2 at 2.23 and 1 at 2.31 Å), 1 Mg at 2.26 Å and 2 Zr at 2.31 Å", "N3": "3 Hf (1 at 2.22 and 2 at 2.25 Å), 2 Mg at 2.27 Å and 1 Zr at 2.30 Å"}, "shortest_distances_of_other_pairs_Å": {"Mg–Mg": 3.2}, "lowest_mixture_of_other_formulas": [{"formula": "HfZrN2", "space_group": "P6_3/mmc", "share_of_atoms": 0.667, "formation_energy_eV_per_atom": -1.97, "structure_is_from": "Alexandria"}, {"formula": "MgHfN2", "space_group": "I4_1/amd", "share_of_atoms": 0.333, "formation_energy_eV_per_atom": -1.68, "structure_is_by_analogy": true}], "energy_above_that_mixture_meV_per_atom": 28}, "structure": {"cell": {"a": 13.975, "b": 3.199, "c": 6.403, "beta": 103.23}, "sites": [["Mg", "2a", 0, 0, 0], ["Hf", "2c", 0, 0, 0.5], ["Hf", "4i", 0.3361, 0, 0.167], ["Zr", "4i", 0.3317, 0, 0.6623], ["N", "4i", 0.1616, 0, 0.5916], ["N", "4i", 0.1664, 0, 0.0762], ["N", "4i", 0.499, 0, 0.2519]], "relaxed_in": "r²SCAN", "before_relaxation": {"source": "a calculated one from the Alexandria database", "space_group": "C2/m", "cell": {"a": 14.056, "b": 3.21, "c": 6.431, "beta": 103.17}, "sites": [["Mg", "2a", 0, 0, 0], ["Hf", "2c", 0, 0, 0.5], ["Hf", "4i", 0.3363, 0, 0.1667], ["Zr", "4i", 0.3317, 0, 0.6625], ["N", "4i", 0.1614, 0, 0.5923], ["N", "4i", 0.1666, 0, 0.0752], ["N", "4i", 0.4984, 0, 0.2518]]}}, "notes_on_the_results": {"notes": ["Through its 6 N, Mg shares edges with 2 Mg, 6 Hf and 4 Zr, and corners with 6 Hf. Through its 6 N, Hf1 shares edges with 2 Mg, 6 Hf and 4 Zr, and corners with 4 Mg and 2 Zr. Through its 6 N, Hf2 shares edges with 2 Mg, 6 Hf and 4 Zr, and corners with 1 Mg and 5 Zr. Through its 6 N, Zr shares edges with 2 Mg, 6 Hf and 4 Zr, and corners with 6 Hf.", "No lower state came from starting with parallel or opposed spins."]}, "run_times": {"relaxation_and_ground_state": ["The learned potential PET-MAD, first guess at the structure, which DFT may not use (12 atoms): 5 s on 4 vCPUs (AMD EPYC).", "r²SCAN single point, 4 runs (12 atoms): from 12 s (270 k-points, light settings) to 19 s (288 k-points, light settings) on 4 vCPUs (AMD EPYC), summing to 65 s.", "r²SCAN single point, 9 runs: from 10 s (12 atoms, 270 k-points, spin-polarised, light settings) to 28 s (24 atoms, 144 k-points, spin-polarised, light settings) on 16 vCPUs (AMD EPYC), summing to 2.5 min.", "r²SCAN relaxation, 2 runs (12 atoms): 15 s (288 k-points, 7 steps) and 23 s (756 k-points, 4 steps) on 16 vCPUs (AMD EPYC).", "r²SCAN single point with band energies (12 atoms, 288 k-points, bands at 414 k-points): 13 s on 16 vCPUs (AMD EPYC).", "r²SCAN single point with density of states (12 atoms, 162 k-points, 1,296-point k-mesh for the density of states): 11 s on 16 vCPUs (AMD EPYC).", "r²SCAN+SOC single point with density of states (12 atoms, 162 k-points, 1,296-point k-mesh for the density of states): 47 s on 16 vCPUs (AMD EPYC).", "Together these used 75 vCPU-minutes."]}}